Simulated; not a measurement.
{"formula": "PuVCl6", "space_group": "C2/m", "property": "Bader charges", "method": {"name": "r²SCAN+U+rVV10 (U = 1 eV on V), with Bader's analysis of the density", "program": "our DFT code", "known_error": "In our tests on over 100 crystals, our DFT code's and VASP's mean charges of an element differed by 0.01 e in the median, and by about 0.3 e at most, in perchlorates, where our DFT code's match a calculation with all the electrons."}, "notes": ["A Bader charge is not an oxidation state: in a salt it's usually smaller, and in an alloy it also counts how the atoms share the space.", "Our own script averages the atoms' charges, and gives any maximum of the density on a bond between two like atoms of a non-metal or metalloid to those atoms.", "Electrons between the atoms, as in an electride, count as an atom's unless the density has a maximum there.", "The values leave out spin–orbit coupling.", "The remaining notes are on the crystal's structure and ground state.", "A partly filled 5f shell has several states in r²SCAN, and a calculation can end in one that is up to 0.1 eV per atom above the lowest, with another gap and another ranking of the magnetic orders.", "r²SCAN puts the filled 5f levels of plutonium too high and the empty ones too low, which can close a gap, and then makes its magnetic order unreliable.", "r²SCAN+U+rVV10 can choose the wrong magnetic order, or give one to a crystal that really has none."], "caution": "The crystal's structure or ground state is in some doubt; see the notes after the results.", "values": {"mean_charges_e": {"Pu": 2.14, "V": 1.7, "Cl": -0.64}, "mean_basin_volumes_Å3": {"Pu": 19.5, "V": 9.8, "Cl": 29.5}}, "structure": {"cell": {"a": 6.339, "b": 10.762, "c": 6.327, "beta": 106.59}, "sites": [["Pu", "2a", 0, 0, 0], ["V", "2d", 0, 0.5, 0.5], ["Cl", "4i", 0.2553, 0, 0.7311], ["Cl", "8j", 0.2228, 0.3419, 0.7306]], "relaxed_in": "r²SCAN+U+rVV10 (U = 1 eV on V)", "starting_structure": "a calculated one from the Alexandria database"}, "ground_state": {"method": "r²SCAN+U+rVV10", "program": "our DFT code", "energy_above_hull_meV_per_atom": 82, "magnetic_order": "ferromagnetic", "kind_of_order_is_decided_in_this_method": false}, "notes_on_the_results": {"notes": ["The remaining notes are on the crystal's structure and ground state.", "The ground state's moments on plutonium are the spins alone, without the orbital moments that spin–orbit coupling brings. The real moments on plutonium, and their order, may be quite different, or they may vanish.", "The magnetic order is undecided, since the lowest states are too close to rank with confidence.", "The crystal comes out as a metal with its U, which suits insulators: a U favours moments, and an order of charges or orbitals that would open a gap can be missed."]}, "run_times": {"this_property": ["Our DFT code, r²SCAN+U+rVV10 single point with Bader charges (8 atoms, 8×8×8 k-mesh, spin-polarised): 5.8 min on 16 vCPUs (Intel Xeon)."]}}